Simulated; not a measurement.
{"formula": "PdSe2O5", "space_group": "C2/c", "property": "point defect", "of": {"defect": "Mn on Pd's site"}, "method": {"name": "r²SCAN+rVV10 supercell at one k-point, searched from several starting structures in PBEsol, corrected for its size, and set against HSE06's band edges", "program": "VASP 6.6.1, with our DFT code for the band edges and the permittivity, and pydefect 0.10.1 for the correction", "known_error": "Twenty-nine levels of Ti to Cu, nearly all in tetrahedral semiconductors, were 0.2 eV from measured ones on average, but both in gaps of over 3.5 eV were 0.8 too high; formation energies were 0.5 eV off for Schottky and Frenkel pairs, nearly all in halides, and a like calculation of neutral oxygen vacancies was 0.8 eV off."}, "notes": ["Charges from +3 to −1 were calculated, in a supercell of 80 atoms whose images lie 10.4 Å apart. There, at one mean-value k-point, away from Γ, VASP relaxed 26 defect structures with PBEsol, and then, with r²SCAN+rVV10, the best at each charge that the defect held. A relaxation stops, often at its first step in the second functional, once it is predicted to gain under 4 meV more in the first or 8 meV in the second, and that gain is counted. One that runs out of steps may have up to 50 meV left. The size correction (after Kumagai and Oba) uses a static permittivity of 5.7 to 8.3 by axis.", "Where Mn has a partly filled d or f shell, its levels are less sure, since r²SCAN misplaces such a shell.", "Only the nearest neighbours are listed, so longer bonds may be left out. In such a compound of Pd, HSE06's gap may be too wide as well as too narrow, and the levels' depths err with it. The edges' error also passes into the formation energies of charged states, and of those with a shallow or localised carrier.", "The remaining notes are on the crystal's structure and ground state.", "In our tests on compounds of Rh, Ir, Pd, Pt or Au with oxygen or a halogen, the gap in r²SCAN+rVV10 was typically 30 to 50% narrower than HSE06's, which may itself be too wide."], "caution": "Some of these results are doubtful; see the notes after them.", "structure": {"cell": {"a": 12.172, "b": 5.598, "c": 7.065, "beta": 107.59}, "sites": [["Pd", "4a", 0, 0, 0], ["Se", "8f", 0.1397, 0.4115, 0.3208], ["O", "4e", 0, 0.5509, 0.25], ["O", "8f", 0.1296, 0.2299, 0.1266], ["O", "8f", 0.1292, 0.2314, 0.5076]], "relaxed_in": "r²SCAN+rVV10", "starting_structure": "a measured one from the Crystallography Open Database"}, "values": {"host_band_gap_eV": 2.85, "stable_charges": [1, 0], "transition_levels": [{"charges": "+1/0", "above_valence_band_eV": 1.31, "below_conduction_band_eV": 1.55}], "formation_energy_with_fermi_level_at_valence_band_top_eV": {"+1": 0.11, "0": 1.42}, "formation_energy_with_fermi_level_in_mid_gap_eV": 1.42, "growth_for_these_energies": {"chemical_potentials_from_elements_at_0_K_eV": {"Mn": -4.79, "Pd": -0.38}, "in_equilibrium_with": ["solid SeO₂ from the Materials Project", "solid PdSe from the Materials Project", "solid Mn(SeO₃)₂ from the Materials Project"]}, "unpaired_electrons": {"+1": 4, "0": 5}, "capture_of_a_carrier": {"charge_before": 1, "captures": "electron", "zero_phonon_line_eV": 1.55, "relaxation_energy_eV": null, "mean_phonon_energy_meV": null, "huang_rhys_factor": null, "classical_barrier_to_nonradiative_capture_eV": null, "emission_peak_if_radiative_eV": null, "emission_width_at_300_K_eV": null}}, "ground_state": {"method": "r²SCAN+rVV10", "program": "our DFT code", "energy_above_hull_meV_per_atom": 0, "magnetic_order": "none"}, "notes_on_the_results": {"notes": ["Aligned by the mean electrostatic potential, HSE06's valence-band top lies 0.97 eV below r²SCAN+rVV10's, and its conduction-band bottom 0.70 eV above r²SCAN+rVV10's, whose gap is 1.19 eV with the supercell's settings. Unless it is said below, a deep level stays put while those edges move, so its depth changes by that edge's shift.", "At a charge of +1, with four unpaired electrons and 97% of the atoms' spin on one Mn, it has 4 O at 1.90 Å, where Pd had 4 O at 2.02 Å. At a charge of 0, with five unpaired electrons and 95% of the atoms' spin on one Mn, it has 4 O at 2.05 Å, where Pd had 4 O at 2.02 Å.", "By these energies the crystal can't form from O₂ at 1000 K and 1 bar (−1.10 eV for O), so the growth that needs the least of that gas is taken, whether or not it is the best.", "At a charge of +1 the defect can capture an electron from the conduction-band bottom, which frees 1.55 eV. The energy that the atoms then give to phonons is uncertain, since before they move the captured carrier may lie partly in a band, so it isn't given, and nor is what follows from it. Any error in HSE06's gap passes into these energies. Transitions within Mn's own d or f shells weren't calculated. The electron is taken from its band's edge, though by this method it first traps itself in this crystal, by perhaps 0.21 eV, which would lower the zero-phonon line by as much.", "Elemental Mn is taken as antiferromagnetic, body-centred cubic δ-Mn. That came out below α-Mn, the real form at room temperature, in the collinear magnetic orders that we calculated.", "At one or more charges, the potentials at the distant atoms, on which the correction for the supercell's size is aligned, disagree among themselves. So that correction is unusually uncertain there, and the values that it's likeliest to spoil aren't given."]}, "run_times": {"this_property": ["Our DFT code, r²SCAN single point, 2 runs (16 atoms): 14 s (48 k-points) and 14 s (200 k-points) on 4 vCPUs.", "Our DFT code, r²SCAN single point with band energies (16 atoms, 48 k-points, bands at 88 k-points): 10 s on 16 vCPUs (AMD EPYC).", "Our DFT code, r²SCAN single point with band energies, 2 runs (16 atoms): 13 s (48 k-points, bands at 26 k-points) and 14 s (108 k-points, bands at 4 k-points) on 4 vCPUs.", "Our DFT code, HSE06 single point with band energies (16 atoms, 75 k-points, bands at 2 k-points): 1.8 min on 16 vCPUs (AMD EPYC).", "Our DFT code, r²SCAN DFPT Γ-point phonons, permittivity and Born charges with their ground state (16 atoms, 120 k-points, further k-points of its own for the field's response): 1.9 min on 16 vCPUs (AMD EPYC).", "pydefect, finite-size charge corrections, 28 runs: 2 to 3 s each on 4 vCPUs (AMD EPYC), summing to 73 s.", "Its runs, timed or not, include those on the perfect crystal, and any on an element, but not those behind its hull of competing phases."]}}